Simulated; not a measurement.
{"formula": "Mg2Ir3Si", "space_group": "Cmmm", "property": "optical response and colour of a metal", "method": {"name": "r²SCAN", "program": "dft", "known_error": "In our tests on 21 metals, its reflectance near 633 nm missed the measured one by 4 percentage points in the median, but by 19 to 28 in copper, TiN and AuAl₂, and in an earlier test by 38 in VN."}, "notes": ["The spectrum is that of independent particles, without local fields or spin–orbit coupling. The free electrons' damping isn't calculated, but taken as 0.1 eV. The transitions between bands are smeared by 0.1 eV, and their lifetimes, which would smooth peaks and dips, are left out.", "A reflectance is a flat surface's at normal incidence, and the colour is that of its mirror reflection in daylight. They and ε are means over polarisations. The film is free-standing and has that mean ε, and the sunlight is AM1.5G. The sphere is far smaller than the wavelength, and a value for a range is a mean over photon energy.", "The lowest plasmon is taken as the first energy at which ε₁ rises through zero with an ε₂ under 2, or under 5 if that zero is sharp. The strongest peak of energy loss can lie far higher. Over 8 eV ε₁ often grazes zero, so the plasmon can be many eV wide, and another zero could have counted. Its energy hasn't been tested against measurement."], "values": {"unscreened_plasma_energy_of_free_electrons_eV": 5.84, "least_unscreened_plasma_energy_over_polarisations_eV": 5.51, "polarisation_of_plasmon_and_onset": "none, as they are those of the mean ε", "lowest_plasmon_eV": 20.46, "interband_onset_eV": null, "reflectance_percent": {"450 nm": 46, "550 nm": 47, "633 nm": 49, "650 nm": 49}, "permittivity_at_633_nm": {"ε1": 1.1, "ε2": 16}, "interband_ε2": {"0.5 eV": 34, "0.75 eV": 20, "1 eV": 14, "1.25 eV": 17, "1.5 eV": 15, "2 eV": 15, "3 eV": 13, "5 eV": 7.2}, "colour_CIELAB": {"L*": 74, "a*": 1, "b*": 1, "C*": 2}, "sunlight_absorbed_by_an_opaque_piece_percent": 43, "daylight_through_a_10_nm_film_percent": 30, "width_of_hyperbolic_range_eV": 0.0, "absorption_of_a_small_sphere_in_water_um2_per_um3": {"400 to 700 nm": 16, "700 to 1350 nm": 8.1}, "mean_interband_ε2_from_800_to_2500_nm": 18}, "structure": {"cell": {"a": 4.333, "b": 12.821, "c": 3}, "sites": [["Mg", "4i", 0, 0.3281, 0], ["Ir", "2c", 0.5, 0, 0.5], ["Ir", "4j", 0, 0.1522, 0.5], ["Si", "2a", 0, 0, 0]], "relaxed_in": "r²SCAN", "starting_structure": "a guess, made by putting other elements into another crystal's structure, and relaxing or resizing it with learned potentials"}, "ground_state": {"method": "r²SCAN", "program": "dft", "energy_above_hull_meV_per_atom": 0, "magnetic_order": "none"}, "notes_on_the_results": {"notes": ["The free electrons' plasma energy is 5.84 eV (5.9 along a, 5.5 along b and 6.1 along c). The mean ε₁ first rises through zero at 1.69 eV, but with an ε₂ of 16 that is too damped to count as a plasmon. The lowest zero that is sharp, or has little loss, is the plasmon at 20.46 eV.", "The mean ε₂ of the transitions between bands is already over 1 at 0.3 eV, the lowest energy that is looked at, so no onset is given. A clear window, in which it stays under 1 just above the plasmon, is looked for only where the plasmon lies under 5 eV.", "At 633 nm, by axis, ε is −1.0 + 17i along a, −1.3 + 18i along b and 5.6 + 12i along c. Depending on the polarisation, it reflects 52% along a, 53% along b and 40% along c, a contrast of 13 points.", "The absorption of a small sphere of it in water has no strong, clear peak between 0.5 and 5 eV, but rises to 55 μm² per μm³ by 5 eV. The sphere's plasmon needs ε₁ near −3.5 and a small ε₂.", "From 1.53 eV to 3.16 eV, ε₁ is negative for one polarisation and positive for another, and that is the widest of several such stretches. But to count as hyperbolic it has to be larger in size than ε₂ in both, and no such range is 0.05 eV wide. Within that stretch it comes nearest at 1.58 eV, where ε is −1.4 + 20i along a, −3.1 + 20i along b and 1.3 + 8.5i along c."]}, "run_times": {"this_property": ["r²SCAN single point with independent-particle optics (6 atoms, 672 k-points, 336-point k-mesh for the optics, 80 bands, k·p interpolation between the k-points): 58 s on 4 vCPUs (AMD EPYC)."]}}